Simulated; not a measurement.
{"formula": "SrNbO2N", "space_group": "Ima2", "property": "large polarons", "method": {"name": "r²SCAN, by Fröhlich's model and Feynman's solution of it, from the band masses, the Born charges and the vibrations at Γ", "program": "dft", "known_error": "In our tests on six simple semiconductors and halides, the electrons' coupling lay within 20% of the value that follows from measurements in five (listed by Devreese, arXiv:cond-mat/0004497) and was half of it in CuCl (whose measured phonon we took from memory), and holes, edges of d or f bands and compounds of Pb, Bi or Po weren't tested."}, "notes": ["Masses are in electron masses, at the polar phonons' energy from each band edge, and α is the Fröhlich coupling. The model leaves out short-range forces, which can trap a carrier whatever its α.", "Here k is in the reciprocal vectors of the cell that is given."], "caution": "Some of these results are doubtful; see the notes after them.", "structure": {"cell": {"a": 5.705, "b": 5.731, "c": 8.059}, "sites": [["Sr", "4b", 0.25, 0.2464, 0], ["Nb", "4b", 0.25, 0.7353, 0.2469], ["O", "4a", 0, 0, 0.1993], ["O", "4b", 0.25, 0.6947, 0.9823], ["N", "4a", 0, 0, 0.7576]], "relaxed_in": "r²SCAN", "starting_structure": "a calculated one from the Open Quantum Materials Database"}, "values": {"electron_frohlich_coupling": null, "electron_polaron_binding_meV": null, "electron_polaron_mass_m_e": null, "hole_frohlich_coupling": null, "hole_polaron_binding_meV": null, "hole_polaron_mass_m_e": null, "mean_longitudinal_polar_phonon_meV": null}, "ground_state": {"method": "r²SCAN", "program": "dft", "energy_above_hull_meV_per_atom": 10, "magnetic_order": "none"}, "notes_on_the_results": {"notes": ["A vibration at Γ is imaginary, at 244i cm⁻¹, so the crystal would distort. That vibration's kinetic energy is 35% O, 33% Nb and 32% N.", "ε∞ is 8.19. What follows is for the undistorted crystal, and leaves out any vibration that stays imaginary with the long wave's own field. By the others, 1/ε∞ − 1/ε₀, as a mean over directions, is 0.144. The longitudinal polar modes that screen most lie between 15 and 101 meV. One mean stands for them only roughly. Of all this, only ε∞ counts as a value.", "Electrons, at Γ: the conductivity mass is 0.37, and α uses ⟨√m⟩² = 0.47. Summed over the polar modes, α is 1.67, and with a mean phonon of 59 meV the length √(ħ/2mω) is 11.7 Å. The polaron is bound by 101 meV, and its mass is 0.59. With the band's anisotropy, the coupling is taken to add to the polaron's mass as α = 2.42 would in a round band. By direction and band, the masses run from about 0.19 to 3.8 or more, so one mass stands for them only roughly. None of these numbers for the electrons counts as a value, since the crystal would distort.", "Holes, at a point near k = (0, 0, 0.38): the conductivity mass is 0.53, and α uses ⟨√m⟩² = 0.81. Summed over the polar modes, α is 2.07, and with a mean phonon of 62 meV the length √(ħ/2mω) is 8.7 Å. The polaron is bound by 132 meV, and its mass is 1.2. With the band's anisotropy, the coupling is taken to add to the polaron's mass as α = 3.66 would in a round band. By direction and band, the masses run from about 0.19 to 7.2 or more, so one mass stands for them only roughly. None of these numbers for the holes counts as a value, since the crystal would distort.", "With so narrow a calculated gap, ε∞ and a light band's mass can be far off, and the polarons' values with them.", "The remaining notes are on the crystal's structure and ground state.", "The crystal's relaxation began in space group C2 with 10 atoms in the primitive cell, and ended within 0.03 Å of the higher symmetry of space group Ima2.", "The crystal lies 10 meV per atom above another structure of this formula, one from OQMD in space group Ima2 too but with its atoms arranged differently.", "At its size, the gap in r²SCAN is typically 20 to 40% too narrow, by our tests, and can be under half the real one."]}, "run_times": {"this_property": ["r²SCAN DFPT Γ-point phonons, permittivity and Born charges with their ground state (10 atoms, 192 k-points, 600-point k-mesh for the density and further k-points of its own for the field's response): 53 s on 16 vCPUs (AMD EPYC).", "r²SCAN single point with band energies (10 atoms, 192 k-points, bands at 105 k-points): 31 s on 4 vCPUs (Intel Xeon).", "r²SCAN single point with band energies (10 atoms, 192 k-points, bands at 196 k-points): 16 s on 16 vCPUs (Intel Xeon).", "Together these used 20 vCPU-minutes."]}}